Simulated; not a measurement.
{"formula": "ZnV1.25Al0.75O4", "space_group": "I4_1/a", "property": "random alloy", "of": {"alloy": "Zn(V1-xAlx)2O4", "x": 0.375}, "method": {"name": "r²SCAN+U (U = 1 eV on V) on a special quasirandom cell of 56 atoms, at 0 K and without the entropy of mixing; the gap is HSE06's without spin–orbit coupling, from that cell's highest filled level to its lowest empty one", "program": "The DFT code, and icet 4.0 for the arrangement", "known_error": "In our tests on seven magnetic oxides of Ti or V, HSE06's gap was 0.9 to 2.2 eV wider than the measured one."}, "notes": ["The gap is that of one small arrangement, whose outermost levels may lie on a few atoms, so it can differ in a larger cell.", "r²SCAN+U can choose the wrong magnetic order for an end member, or give one to a crystal that really has none.", "The distances are means over each shared site's 6 nearest atoms.", "The formation energy is relative to hcp Zn, fcc Al, V's fitted energy and O₂'s fitted energy."], "values": {"band_gap_eV": 2.82, "mixing_energy_meV_per_atom": 13.6, "interaction_parameter_eV_per_shared_site": 0.203, "formation_energy_eV_per_atom": -2.567, "net_spin_moment_μB_per_atom": 0.0, "mean_sizes_of_spin_moments_in_atomic_spheres_μB": {"V": 1.5}, "density_g_per_cm3": 4.97, "volume_Å3_per_atom": 10.19, "volume_above_vegards_law_percent": 0.2, "mean_nearest_neighbour_distances_Å": {"V–O": 2.02, "Al–O": 1.92}}, "structure": {"origin_choice": 2, "cell": {"a": 5.862, "c": 8.3}, "sites": [["Zn", "4a", 0, 0.25, 0.125], [{"V": 0.625, "Al": 0.375}, "8d", 0, 0, 0.5], ["O", "16f", 0.0026, 0.0235, 0.7382]], "relaxed_in": "r²SCAN+U", "starting_structure": "one between the relaxed ZnV2O4 and ZnAl2O4, both begun in the structure of ZnV2O4, which is a measured one from the Crystallography Open Database"}, "ground_state": {"method": "r²SCAN+U", "program": "dft", "energy_above_hull_meV_per_atom": 14}, "notes_on_the_results": {"notes": ["The cell's spins were started in the antiferromagnetic order that was found for ZnV2O4, with its ions' orbitals filled as in the end members. No other start was tried, so a lower state may exist, and a real alloy's spins may be disordered. The mixing energy is taken from each end member's own lowest state, which for ZnAl2O4 has no moments.", "The search for the arrangement kept half of the Al atoms on the sites of each direction of spin, as a random alloy has them on average. The cell is partly ordered, since its pairs' correlations miss a random alloy's by up to 0.31, so its mixing energy may differ from a random alloy's.", "The structure is the supercell's average, in ZnV2O4's symmetry, and the atoms lie up to 0.14 Å from its sites. A learned potential took the relaxation's first steps, and DFT finished it."]}, "run_times": {"this_property": ["r²SCAN+U single point (14 atoms, 4×4×4 k-mesh, spin-polarised): 6 s on 4 vCPUs (AMD EPYC 9R45).", "r²SCAN+U search for the lowest filling of the orbitals, 3 runs (spin-polarised, light settings): from 15 s (28 atoms, 8 k-points) to 2.3 min (14 atoms, 16 k-points) on 4 vCPUs (Intel Xeon), summing to 4.6 min.", "r²SCAN+U single point, 15 runs: from 5 s (14 atoms, 4×4×4 k-mesh, light settings) to 64 s (14 atoms, 4×4×4 k-mesh, spin-polarised) on 4 vCPUs, summing to 6.3 min.", "r²SCAN+U single point, 2 runs (spin-polarised): 12 s (28 atoms, 32 k-points, light settings) and 33 min (56 atoms, 96 k-points) on 16 vCPUs.", "r²SCAN+U relaxation, 3 runs (14 atoms, 5×5×5 k-mesh, spin-polarised): from 17 s (3 steps) to 49 s (10 steps) on 4 vCPUs (Intel Xeon), summing to 1.8 min.", "r²SCAN+U relaxation, 2 runs (spin-polarised, 2 steps): 4 s (14 atoms, 288 k-points) and 4 s (28 atoms, 150 k-points) on one H100 GPU.", "r²SCAN+U relaxation, 2 runs (spin-polarised): 30 s (28 atoms, 36 k-points, 9 steps) and 4.8 min (56 atoms, 3×3×3 k-mesh, 5 steps) on 16 vCPUs (Intel Xeon).", "r²SCAN+U single point with band energies, 3 runs (28 atoms, 150 k-points, spin-polarised): from 41 s (bands at 10 k-points) to 87 s (bands at 54 k-points) on 4 vCPUs (AMD EPYC 9R45), summing to 2.9 min.", "r²SCAN+U single point with band energies, 2 runs (56 atoms, 96 k-points, spin-polarised): 7.5 min (bands at 36 k-points) and 10 min (bands at 97 k-points) on 16 vCPUs (Intel Xeon).", "The learned potential PET-MAD, first guess at the structure, which DFT may not use (28 atoms): 21 s on 4 vCPUs (AMD EPYC).", "r²SCAN single point, 4 runs: from 7 s (14 atoms, 7×7×7 k-mesh) to 26 s (28 atoms, 36 k-points, spin-polarised) on 4 vCPUs (AMD EPYC), summing to 66 s.", "r²SCAN relaxation, 3 runs (28 atoms, 36 k-points): from 7 s (2 steps) to 11 s (6 steps) on 16 vCPUs (AMD EPYC), summing to 28 s.", "r²SCAN single point with band energies, 2 runs (14 atoms, 7×7×7 k-mesh): 6 s (bands at 2 k-points) and 7 s (bands at 32 k-points) on 4 vCPUs (AMD EPYC).", "The learned potential PET-OMat, relaxations of the shaken end members, with the choice of their supercell (56 atoms): 42 s on 4 vCPUs (AMD EPYC).", "icet and the learned potential PET-OMat, search for a special quasirandom structure, and its relaxation to start DFT from, 2 runs (56 atoms): 45 to 54 s each on 4 vCPUs (AMD EPYC).", "r²SCAN+U relaxation, unconverged (56 atoms, 3×3×3 k-mesh, spin-polarised, 6 steps): 9.7 min on 16 vCPUs (Intel Xeon).", "HSE06 single point with band energies (56 atoms, 18 k-points, bands at 2 k-points, spin-polarised): 8.7 min on 32 vCPUs (Intel Xeon).", "Together these used 24 vCPU-hours and 8 s of an H100.", "Its runs, timed or not, include those on its pure end members."]}}